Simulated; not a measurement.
{"formula": "Ba8SbP4", "space_group": "C2/m", "property": "electric field gradients and quadrupole couplings", "method": {"name": "r²SCAN+rVV10", "program": "dft", "known_error": "In our tests on 74 crystals, none a known magnet or with a U, 83 quadrupole couplings lay typically 10% from the measured ones, but small ones can be far off, and in four salts with nearly degenerate d orbitals Fe's Mössbauer splittings were mostly 1.6 to 3 times too large."}, "notes": ["The gradients are for atoms at rest. Vzz is the tensor's principal value of largest size. A coupling is the size of eQVzz/h, for the isotope's tabulated quadrupole moment Q (Stone, IAEA, INDC(NDS)-0833, 2021). A site's number counts its element's sites in the structure's order.", "Spin–orbit coupling is left out, which can move the gradients at and beside Sb. In our tests it moved some heavy elements' by next to nothing, and Bi's in Bi₂Se₃ by over half.", "The gradients are those of the magnetic state, whose order, uneven filling of the orbitals or slight distortion can give a site a gradient or an asymmetry that the structure's symmetry forbids. Where it makes a site's atoms differ, the largest is given. An NQR line leaves out the hyperfine field of that order, which would split it."], "caution": "The crystal's structure or ground state is in some doubt; see the notes after the results.", "values": {"sites": {"Ba1": {"Vzz_1e21_V_per_m2": -9.46, "asymmetry": 0.36, "isotope": "137Ba", "quadrupole_coupling_size_MHz": 54.0, "highest_NQR_line_MHz": 27.6}, "Ba2": {"Vzz_1e21_V_per_m2": 5.43, "asymmetry": 0.41, "isotope": "137Ba", "quadrupole_coupling_size_MHz": 31.0, "highest_NQR_line_MHz": 15.9}, "Ba3": {"Vzz_1e21_V_per_m2": -9.93, "asymmetry": 0.49, "isotope": "137Ba", "quadrupole_coupling_size_MHz": 56.7, "highest_NQR_line_MHz": 29.5}, "Sb": {"Vzz_1e21_V_per_m2": -15.3, "asymmetry": 0.11, "Vzz_axis": "at 44° to its shortest bond (to Ba)", "isotope": "121Sb", "quadrupole_coupling_size_MHz": 201, "highest_NQR_line_MHz": 60.1}, "P1": {"Vzz_1e21_V_per_m2": 1.8, "asymmetry": 0.17}, "P2": {"Vzz_1e21_V_per_m2": 1.04, "asymmetry": 0.18}}}, "structure": {"cell": {"a": 16.268, "b": 9.307, "c": 11.24, "beta": 133.54}, "sites": [["Ba", "4i", 0.0037, 0, 0.3154], ["Ba", "4i", 0.4739, 0, 0.2814], ["Ba", "8j", 0.2318, 0.2281, 0.2929], ["Sb", "2a", 0, 0, 0], ["P", "4h", 0, 0.2604, 0.5], ["P", "4i", 0.277, 0, 0.5512]], "relaxed_in": "r²SCAN+rVV10", "starting_structure": "a calculated one from the Alexandria database"}, "ground_state": {"method": "r²SCAN+rVV10", "program": "dft", "energy_above_hull_meV_per_atom": 110, "magnetic_order": "antiferromagnetic"}, "notes_on_the_results": {"notes": ["By Löwdin's projections, Sb's p orbital along the axis of Vzz holds 1.37 electrons, and the two across it 1.36 each on average. These counts move charge from anions to cations, so they compare only between sites with like neighbours, and to about 0.03 electron. In our tests an imbalance of under 0.2 electron followed the gradient poorly.", "At Ba1, Ba2, Ba3, P1 and P2, a coarser mesh of k-points may change the gradient by up to a quarter, or by 0.04 × 10²¹ V/m² where it is small.", "The remaining notes are on the crystal's structure and ground state.", "Each spin is spread over several atoms or lies between them. The spin density's absolute value adds up to 0.89 μB per formula unit, and the moments within atomic spheres, without their signs, to 0.06. The state that counts as parallel spins has a net moment of 0.94 μB per formula unit. DFT often gives a metal weak moments that the real one lacks, so this one's may not be real.", "The ground state's bands, in r²SCAN+rVV10, touch or overlap only slightly, and that functional can close a real gap."]}, "run_times": {"this_property": ["r²SCAN+rVV10 single point with electric field gradients, 2 runs (26 atoms, spin-polarised): 2.8 min (48 k-points) and 14 min (90 k-points) on 16 vCPUs (Intel Xeon).", "r²SCAN+rVV10 single point (26 atoms, 90 k-points, spin-polarised): 4.5 min on 16 vCPUs (Intel Xeon).", "Together these used 5.6 vCPU-hours."]}}